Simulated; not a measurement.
{"formula": "Li4AgBr5", "space_group": "P3m1", "property": "electric field gradients and quadrupole couplings", "method": {"name": "r²SCAN+rVV10", "program": "dft", "known_error": "In our tests on 74 crystals, 83 quadrupole couplings of various elements lay typically 10% from the measured ones, and within 25% four times in five, though small ones can be far off."}, "notes": ["The gradients are for atoms at rest. Vzz is the tensor's principal value of largest size. A coupling is the size of eQVzz/h, for the isotope's tabulated quadrupole moment Q (Stone, IAEA, INDC(NDS)-0833, 2021). A site's number counts its element's sites in the structure's order.", "The remaining notes are on the crystal's structure and ground state.", "r²SCAN+rVV10 puts Cu's and Ag's filled d levels too high, so such a compound's gap is typically 1 to 2 eV too narrow, and can close."], "values": {"sites": {"Li1": {"Vzz_1e21_V_per_m2": 0.014, "asymmetry": 0.0, "isotope": "7Li", "quadrupole_coupling_size_MHz": 0.013, "highest_NQR_line_MHz": 0.007}, "Li2": {"Vzz_1e21_V_per_m2": 0.0}, "Li3": {"Vzz_1e21_V_per_m2": 0.0}, "Li4": {"Vzz_1e21_V_per_m2": 0.0}, "Li5": {"Vzz_1e21_V_per_m2": 0.016, "asymmetry": 0.0, "isotope": "7Li", "quadrupole_coupling_size_MHz": 0.015, "highest_NQR_line_MHz": 0.008}, "Li6": {"Vzz_1e21_V_per_m2": -0.005, "asymmetry": 0.0, "isotope": "7Li", "quadrupole_coupling_size_MHz": 0.0051, "highest_NQR_line_MHz": 0.0026}, "Li7": {"Vzz_1e21_V_per_m2": 0.0}, "Li8": {"Vzz_1e21_V_per_m2": 0.0}, "Ag1": {"Vzz_1e21_V_per_m2": -1.97, "asymmetry": 0.0}, "Ag2": {"Vzz_1e21_V_per_m2": -2.03, "asymmetry": 0.0}, "Br1": {"Vzz_1e21_V_per_m2": -0.43, "asymmetry": 0.0, "Vzz_axis": "along c (towards a neighbouring Li)", "isotope": "79Br", "quadrupole_coupling_size_MHz": 3.21, "highest_NQR_line_MHz": 1.6}, "Br2": {"Vzz_1e21_V_per_m2": -0.45, "asymmetry": 0.0, "Vzz_axis": "along c (towards a neighbouring Li)", "isotope": "79Br", "quadrupole_coupling_size_MHz": 3.36, "highest_NQR_line_MHz": 1.68}, "Br3": {"Vzz_1e21_V_per_m2": -0.45, "asymmetry": 0.0, "Vzz_axis": "along c (towards a neighbouring Li)", "isotope": "79Br", "quadrupole_coupling_size_MHz": 3.33, "highest_NQR_line_MHz": 1.67}, "Br4": {"Vzz_1e21_V_per_m2": 0.39, "asymmetry": 0.0, "Vzz_axis": "along c (towards a neighbouring Li)", "isotope": "79Br", "quadrupole_coupling_size_MHz": 2.91, "highest_NQR_line_MHz": 1.45}, "Br5": {"Vzz_1e21_V_per_m2": 0.41, "asymmetry": 0.0, "Vzz_axis": "along c (towards a neighbouring Li)", "isotope": "79Br", "quadrupole_coupling_size_MHz": 3.05, "highest_NQR_line_MHz": 1.53}, "Br6": {"Vzz_1e21_V_per_m2": -0.74, "asymmetry": 0.0, "Vzz_axis": "along c (towards a neighbouring Li)", "isotope": "79Br", "quadrupole_coupling_size_MHz": 5.51, "highest_NQR_line_MHz": 2.76}, "Br7": {"Vzz_1e21_V_per_m2": -0.45, "asymmetry": 0.0, "Vzz_axis": "along c (towards a neighbouring Li)", "isotope": "79Br", "quadrupole_coupling_size_MHz": 3.36, "highest_NQR_line_MHz": 1.68}, "Br8": {"Vzz_1e21_V_per_m2": -0.45, "asymmetry": 0.0, "Vzz_axis": "along c (towards a neighbouring Li)", "isotope": "79Br", "quadrupole_coupling_size_MHz": 3.37, "highest_NQR_line_MHz": 1.69}, "Br9": {"Vzz_1e21_V_per_m2": 8.16, "asymmetry": 0.0, "Vzz_axis": "along c (towards a neighbouring Ag)", "isotope": "79Br", "quadrupole_coupling_size_MHz": 60.9, "highest_NQR_line_MHz": 30.4}, "Br10": {"Vzz_1e21_V_per_m2": 7.95, "asymmetry": 0.0, "Vzz_axis": "along c (towards a neighbouring Ag)", "isotope": "79Br", "quadrupole_coupling_size_MHz": 59.3, "highest_NQR_line_MHz": 29.7}}}, "structure": {"cell": {"a": 4.159, "c": 34.027}, "sites": [["Li", "1a", 0, 0, 0], ["Li", "1a", 0, 0, 0.1936], ["Li", "1a", 0, 0, 0.3878], ["Li", "1a", 0, 0, 0.582], ["Li", "1a", 0, 0, 0.7913], ["Li", "1b", "1/3", "2/3", 0.0965], ["Li", "1b", "1/3", "2/3", 0.2907], ["Li", "1b", "1/3", "2/3", 0.4849], ["Ag", "1b", "1/3", "2/3", 0.6822], ["Ag", "1b", "1/3", "2/3", 0.8909], ["Br", "1a", 0, 0, 0.1198], ["Br", "1a", 0, 0, 0.314], ["Br", "1a", 0, 0, 0.5082], ["Br", "1a", 0, 0, 0.7173], ["Br", "1a", 0, 0, 0.926], ["Br", "1b", "1/3", "2/3", 0.0227], ["Br", "1b", "1/3", "2/3", 0.2169], ["Br", "1b", "1/3", "2/3", 0.4111], ["Br", "1b", "1/3", "2/3", 0.6044], ["Br", "1b", "1/3", "2/3", 0.8131]], "relaxed_in": "r²SCAN+rVV10", "starting_structure": "a calculated one from the Alexandria database"}, "ground_state": {"method": "r²SCAN+rVV10", "program": "dft", "energy_above_hull_meV_per_atom": 29, "magnetic_order": "none"}, "notes_on_the_results": {"notes": ["By Löwdin's projections, Br10's p orbital along the axis of Vzz holds 1.86 electrons, and the two across it 1.92 each on average; Br6's p orbital along the axis of Vzz holds 1.92 electrons, and the two across it 1.92 each on average; Br9's p orbital along the axis of Vzz holds 1.86 electrons, and the two across it 1.92 each on average. These counts move charge from anions to cations, so they compare only between sites with like neighbours, and to about 0.03 electron. In our tests an imbalance of under 0.2 electron followed the gradient poorly.", "At Li2, Li3, Li4, Li7 and Li8, Vzz is under 0.005 in size, and is counted as zero."]}, "run_times": {"this_property": ["r²SCAN+rVV10 single point with electric field gradients (20 atoms, 144 k-points): 17 s on 16 vCPUs (Intel Xeon).", "r²SCAN+rVV10 single point (20 atoms, 144 k-points): 25 s on 16 vCPUs (Intel Xeon).", "Together these used 11 vCPU-minutes."]}}